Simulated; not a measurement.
{"formula": "Pd5AuZn4", "space_group": "P4/mmm", "property": "Bader charges", "method": {"name": "r²SCAN, with Bader's analysis of the density", "program": "our DFT code", "known_error": "In our tests on over 100 crystals, our DFT code's and VASP's mean charges of an element differed by 0.01 e in the median, and by about 0.3 e at most, in perchlorates, where our DFT code's match a calculation with all the electrons."}, "notes": ["Sites are numbered by element in the order of the structure's list, and are given only where an element's atoms differ by 0.05 e or more.", "A Bader charge is not an oxidation state: in a salt it's usually smaller, and in an alloy it also counts how the atoms share the space.", "Our own script averages the atoms' charges, and gives any maximum of the density on a bond between two like atoms of a non-metal or metalloid to those atoms.", "Electrons between the atoms, as in an electride, count as an atom's unless the density has a maximum there.", "The values leave out spin–orbit coupling."], "structure": {"cell": {"a": 2.916, "c": 16.891}, "sites": [["Pd", "1a", 0, 0, 0], ["Pd", "2g", 0, 0, 0.1942], ["Pd", "2g", 0, 0, 0.3838], ["Au", "1d", 0.5, 0.5, 0.5], ["Zn", "2h", 0.5, 0.5, 0.0974], ["Zn", "2h", 0.5, 0.5, 0.2921]], "relaxed_in": "r²SCAN", "starting_structure": "a calculated one from the Alexandria database"}, "values": {"mean_charges_e": {"Pd": -0.36, "Au": -0.14, "Zn": 0.49}, "charges_of_unlike_sites_e": {"Pd1": -0.47, "Pd2": -0.46, "Pd3": -0.21}, "mean_basin_volumes_Å3": {"Pd": 16.3, "Au": 17.8, "Zn": 11.1}}, "ground_state": {"method": "r²SCAN", "program": "our DFT code", "energy_above_hull_meV_per_atom": 2, "magnetic_order": "none"}, "run_times": {"this_property": ["Our DFT code, r²SCAN single point with Bader charges (10 atoms, 576 k-points): 30 s on 4 vCPUs (AMD EPYC)."]}}